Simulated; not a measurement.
{"formula": "TaPtS5", "space_group": "Cmcm", "property": "orbital make-up of the electronic states", "method": {"name": "r²SCAN+rVV10, with Löwdin's projections of the states", "program": "our DFT code", "known_error": "In our tests on 61 crystals, our DFT code and VASP agreed within 0.05 eV on a centre and 1 point on a share nine times in ten, but another choice of orbitals often changes a share by 10 to 60% of itself, and typically moves a centre by 0.1 eV, or by 0.3 for an early metal's d and 0.7 for a metal's p."}, "notes": ["Our DFT code projects the states on free atoms' orbitals, made orthogonal by Löwdin's method, and our own script averages over energy, so counts and shares are approximate.", "A shell's centre is the mean energy of the middle 80% of its filled states, over all its element's atoms, and its marks are the means around their 10% and 90% points. Its count includes its share of the bonds, so a formally empty shell has one too.", "Energies are from the Fermi level, and states are counted down to −12 eV, or −17 for Ta 5d and S 3p. A shell may have gaps between its marks, so its centre is a mean and needn't be a level. Weight in a distant band can pull a mark far out, and the centre too.", "Densities of states are of both spins, and are converged to about 5%, except beside narrow peaks and in dips. Those at the Fermi level are averaged over about 0.1 eV, so beside a steep edge they take in its tail.", "The rest of the states lies in shells that aren't named, such as most elements' outer s, or in no orbital, as between the atoms. Most metals' empty p shells aren't projected on, so their neighbours' counts and shares take in part of that weight.", "These states are calculated without spin–orbit coupling, which would split Pt 5d and Ta 5d."], "values": {"filled_shells": {"Pt 5d": {"electrons_per_atom": 8.2, "centre_eV": -3.94, "lower_mark_eV": -6.1, "upper_mark_eV": -1.3}, "Ta 5d": {"electrons_per_atom": 3.6, "centre_eV": null, "lower_mark_eV": null, "upper_mark_eV": -1.2}, "S 3p": {"electrons_per_atom": 4.4, "centre_eV": -3.11, "lower_mark_eV": -6.0, "upper_mark_eV": -0.8}}, "states_at_the_fermi_level_per_eV_per_atom": 0.19, "mean_states_per_eV_per_atom_in_ranges_from_the_fermi_level": {"−1.5 to 0 eV": 0.7, "−0.3 to 0 eV": 0.27, "0 to 0.3 eV": 0.14, "0 to 1.5 eV": 0.14}, "shares_at_the_fermi_level_percent": {"S 3p": 86, "Pt 5d": 8, "Ta 5d": 2, "the rest": 5}, "states_at_the_fermi_level_per_eV_per_atom_of_its_element": {"Pt 5d": 0.11, "Ta 5d": 0.02, "S 3p": 0.22}}, "structure": {"cell": {"a": 3.376, "b": 12.066, "c": 13.569}, "sites": [["Pt", "4a", 0, 0, 0], ["Ta", "4c", 0, 0.4964, 0.25], ["S", "4c", 0, 0.846, 0.25], ["S", "8f", 0, 0.1026, 0.1486], ["S", "8f", 0, 0.3941, 0.0801]], "relaxed_in": "r²SCAN+rVV10", "starting_structure": "a calculated one from the Open Quantum Materials Database"}, "ground_state": {"method": "r²SCAN+rVV10", "program": "our DFT code", "energy_above_hull_meV_per_atom": 63, "magnetic_order": "none"}, "notes_on_the_results": {"notes": ["Part of Ta 5d lies far down, among the s bands, which pull its lower mark down to −11.2 eV, and can pull its centre too, which comes out at −3.93 eV, so neither is given as a value.", "Within 1.5 eV of the Fermi level the density of states, per eV and atom and averaged over about 0.1 eV, is highest (1.11) at −1.45 eV. Within 1.5 eV of the Fermi level it is lowest (0.066) at +0.95 eV."]}, "run_times": {"this_property": ["Our DFT code, r²SCAN+rVV10 single point with density of states (14 atoms, 363 k-points, 2,000-point k-mesh for the density of states): 41 s on 16 vCPUs (AMD EPYC)."]}}